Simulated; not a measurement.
{"formula": "HfTiAl6", "space_group": "P4/mmm", "property": "Bader charges", "method": {"name": "r²SCAN, with Bader's analysis of the density", "program": "our DFT code", "known_error": "In our tests on over 100 crystals, our DFT code's and VASP's mean charges of an element differed by 0.01 e in the median, and by about 0.3 e at most, in perchlorates, where our DFT code's match a calculation with all the electrons."}, "notes": ["A Bader charge is not an oxidation state: in a salt it's usually smaller, and in an alloy it also counts how the atoms share the space.", "Our own script averages the atoms' charges, and gives any maximum of the density on a bond between two like atoms of a non-metal or metalloid to those atoms.", "Electrons between the atoms, as in an electride, count as an atom's unless the density has a maximum there.", "The values leave out spin–orbit coupling."], "values": {"mean_charges_e": {"Hf": 0.65, "Ti": 0.87, "Al": -0.25}, "mean_basin_volumes_Å3": {"Hf": 17.0, "Ti": 12.3, "Al": 16.6}}, "structure": {"cell": {"a": 4.011, "c": 8.012}, "sites": [["Hf", "1a", 0, 0, 0], ["Ti", "1b", 0, 0, 0.5], ["Al", "1c", 0.5, 0.5, 0], ["Al", "1d", 0.5, 0.5, 0.5], ["Al", "4i", 0, 0.5, 0.2567]], "relaxed_in": "r²SCAN", "starting_structure": "a calculated one from the Alexandria database"}, "ground_state": {"method": "r²SCAN", "program": "our DFT code", "energy_above_hull_meV_per_atom": 34, "magnetic_order": "none"}, "run_times": {"this_property": ["Our DFT code, r²SCAN single point with Bader charges (8 atoms, 648 k-points): 17 s on 4 vCPUs (AMD EPYC)."]}}